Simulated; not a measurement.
{"formula": "Li2NiMn3O8", "space_group": "P4_332", "property": "effective masses", "method": {"name": "r²SCAN+U without spin–orbit coupling or phonons, as the bare bands' conductivity masses, averaged over each edge's carriers at 300 K", "program": "The DFT code and BoltzTraP2 26.3.1"}, "notes": ["The distance to the next band is the least at one k-point, among the states within 0.1 eV of the edge.", "A density-of-states mass is that of one band with both spins which would hold as many carriers.", "The moments are held in their order, which a real crystal may have lost at 300 K. Another order, even of nearly the same energy, can halve or double a heavy mass.", "These masses can depend strongly on the U, and with the same U two codes differed by a quarter in one of our tests. Real carriers in such a crystal may hop as small polarons, which are left out.", "Coordinates of k are in the reciprocal axes of the conventional cell.", "The remaining notes are on the crystal's structure and ground state.", "In our tests on oxides, the gap in r²SCAN with a U missed measured ones by 0.5 eV on average, and was about as often too wide as too narrow.", "r²SCAN+U can choose the wrong magnetic order, or give one to a crystal that really has none."], "caution": "Some of these results are doubtful; see the notes after them.", "values": {"electron_mass_mₑ": 1.4, "electron_density_of_states_mass_mₑ": 1.6, "effective_density_of_conduction_states_at_300_K_per_cm3": 5.2e+19, "conduction_bottom_at": "near k = (0.04, 0.03, 0.01)", "distance_to_the_next_conduction_band_of_its_spin_eV": 0.0, "distance_to_the_conduction_bottom_of_the_other_spin_eV": 0.68, "hole_mass_mₑ": 16, "hole_density_of_states_mass_mₑ": 19, "effective_density_of_valence_states_at_300_K_per_cm3": 2.1e+21, "valence_top_at": "near k = (0.33, 0.27, 0.27)", "distance_to_the_next_valence_band_of_its_spin_eV": 0.0, "distance_to_the_valence_top_of_the_other_spin_eV": 0.5}, "structure": {"cell": {"a": 8.17}, "sites": [["Li", "8c", 0.5036, 0.5036, 0.5036], ["Ni", "4a", 0.125, 0.125, 0.125], ["Mn", "12d", 0.125, 0.6207, 0.6293], ["O", "8c", 0.3655, 0.3655, 0.3655], ["O", "24e", 0.1, 0.8745, 0.1073]], "relaxed_in": "r²SCAN+U (U = 2.4 eV on Ni and 1.7 eV on Mn)", "starting_structure": "a calculated one from the Materials Project"}, "ground_state": {"method": "r²SCAN+U", "program": "dft", "energy_above_hull_meV_per_atom": 0, "magnetic_order": "ferrimagnetic"}, "notes_on_the_results": {"on_the_method": {"known_error": "We have no test on magnets or on bands as narrow as its holes', whose masses depend strongly on the functional and the U, and whose real carriers often hop as small polarons."}}, "run_times": {"this_property": ["r²SCAN+U single point with band energies, 11 runs (56 atoms, 5×5×5 k-mesh, spin-polarised): from 36 s (bands at 2 k-points) to 4.7 min (bands at 74 k-points) on 16 vCPUs, summing to 27 min.", "BoltzTraP2, band interpolation and Boltzmann transport (56 atoms, 21 bands, 81 irreducible k-points): 10 s on 4 vCPUs (Intel Xeon).", "Together these used 7.3 vCPU-hours."]}}